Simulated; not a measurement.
{"formula": "LaCoNi", "space_group": "Imma", "property": "magnetic ground state among collinear orders", "method": {"name": "r²SCAN", "program": "dft", "known_error": "On metals of V to Ni other than oxides and halides in our tests, it told rightly whether a magnet has a net moment or is an antiferromagnet in 82 of 96, made strong magnets' net moments 14% too large on average, and gave moments to 13 of 22 that have no magnetic order. Its competing phases and elements may have used any of our builds. Put on one zero, their energies agreed within 0.13 meV per atom in nine of ten, but about one magnetic run in fifty ended in another state."}, "notes": ["The moments are spins alone, and a site's is that within a sphere whose radius is about 0.4 of its atom's shortest bond.", "r²SCAN puts the magnetic metals Cr, Fe and Co too low in energy beside many of their compounds, so one that has been made can seem unstable, most of all where that element is among its competing phases.", "Plain r²SCAN's moments in the antiferromagnetic metals that we tested were about right where the measured ones are large, but 1 to 2 μB too high where those are about 2 μB or less. Plain r²SCAN also gives moments, small or large, to many metals that have no magnetic order."], "caution": "Some of these results are doubtful; see the notes after them.", "structure": {"cell": {"a": 4, "b": 8.367, "c": 6.996}, "sites": [["La", "4a", 0, 0, 0], ["Co", "4e", 0, 0.25, 0.331], ["Ni", "4e", 0, 0.25, 0.6589]], "relaxed_in": "r²SCAN", "starting_structure": "a calculated one from the Alexandria database"}, "values": {"magnetic_order": "antiferromagnetic", "kind_of_order_is_decided_in_this_method": true, "net_moment_μB_per_formula_unit": 0.0, "site_moments_μB": {"Co": [1.72, -1.72], "Ni": [0.47, -0.47]}, "list_of_orders": [{"order": "the ground state's order (spins opposed in none of the Co–Co pairs at 2.29 Å, all at 4.82 Å, none at 6.21 Å and all at 6.25 Å)", "energy_meV_per_magnetic_atom": -44}, {"order": "parallel spins", "energy_meV_per_magnetic_atom": 0}, {"order": "spins opposed in none of the Co–Co pairs at 2.29 Å, half at 4.82 Å, all at 6.21 Å and half at 6.25 Å", "energy_meV_per_magnetic_atom": 25}, {"order": "spins opposed in half of the Co–Co pairs at 2.29 Å, none at 4.82 Å, half at 6.21 Å and all at 6.25 Å (1.4 μB on Co)", "energy_meV_per_magnetic_atom": 66}]}, "ground_state": {"method": "r²SCAN", "program": "dft", "energy_above_hull_meV_per_atom": 77}, "notes_on_the_results": {"notes": ["By their coarse meshes of k-points, the list's energies can be several meV off.", "Spins are parallel out to 4.00 Å, and opposed in all of the Co–Co pairs at 4.81 Å and in all at 5.81 Å. The spins form alternating (010) layers, 4.2 Å apart.", "This is the lowest state found from 12 collinear starts. The list's distances and energies, per Co, are from rougher runs with fewer k-points, on the structure relaxed from parallel spins. With the two compared states relaxed and with the full k-points, this state lies 43 meV per Co below parallel spins. The list leaves out further states, from +66 up."]}}